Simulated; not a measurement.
{"formula": "AgInCl4", "space_group": "P-42c", "property": "band gap", "method": {"name": "HSE06, without phonons or spin–orbit coupling, but for the values that name the coupling", "program": "dft", "known_error": "In our tests on 80 compounds of Cu or Ag, HSE06 missed the measured gap by 0.35 eV on average, and was usually too narrow."}, "values": {"band_gap_eV": 3.79, "gap_type": "direct", "valence_top_at": "Γ", "conduction_bottom_at": "Γ", "least_direct_gap_eV": 3.79, "band_gap_with_spin_orbit_eV": 3.72}, "structure": {"cell": {"a": 5.374, "c": 11.848}, "sites": [["Ag", "2e", 0, 0, 0], ["In", "2b", 0.5, 0, 0.25], ["Cl", "8n", 0.27, 0.2591, 0.6337]], "relaxed_in": "r²SCAN+rVV10", "starting_structure": "a calculated one, made by putting other elements into a structure from the Materials Project or the Crystallography Open Database and relaxing it with the learned potential PET-OMat"}, "ground_state": {"method": "r²SCAN+rVV10", "program": "dft", "energy_above_hull_meV_per_atom": 97, "band_gap_eV": 2.73, "magnetic_order": "none"}, "notes_on_the_results": {"notes": ["The gap with spin–orbit coupling is HSE06's, less the 0.07 eV that the coupling takes from the gap in r²SCAN on this structure."]}, "run_times": {"this_property": ["HSE06 single point with band energies (12 atoms, 36 k-points, bands at 3 k-points): 37 s on 16 vCPUs (Intel Xeon).", "r²SCAN single point, 2 runs (12 atoms): 8 s (32 k-points) and 21 s (128 k-points) on 4 vCPUs (Intel Xeon).", "r²SCAN single point with band energies, 2 runs (12 atoms, 32 k-points): 13 s (bands at 13 k-points) and 19 s (bands at 26 k-points) on 4 vCPUs (Intel Xeon).", "r²SCAN+SOC single point with band energies (12 atoms, 32 k-points, with a search for the band edges over many further k-points): 21 s on 16 vCPUs (AMD EPYC).", "Together these used 20 vCPU-minutes.", "Of these, the runs added for a study of the band edges with spin–orbit coupling (methods run: r²SCAN, r²SCAN+SOC) used 9.7 vCPU-minutes.", "A calculation may also rest on runs that weren't added for it."]}}